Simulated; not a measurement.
{"formula": "SrAu2SnSe4", "space_group": "I222", "property": "point defect", "of": {"defect": "Sr on Au's site"}, "method": {"name": "r²SCAN+rVV10 supercell at one k-point, searched from several starting structures in PBEsol, corrected for its size, and set against HSE06's band edges", "program": "VASP 6.6.1, with our DFT code for the band edges and the permittivity, and pydefect 0.10.1 for the correction"}, "notes": ["Charges from +1 to −1 were calculated, in a supercell of 48 atoms whose images lie 11.4 Å apart. There, at one mean-value k-point, away from Γ, VASP relaxed eleven defect structures with PBEsol, and then, with r²SCAN+rVV10, the best at each charge that the defect held. A relaxation stops, often at its first step in the second functional, once it is predicted to gain under 4 meV more in the first or 8 meV in the second, and that gain is counted. One that runs out of steps may have up to 50 meV left. The size correction (after Kumagai and Oba) uses a static permittivity of 9 to 20 by axis.", "Only the nearest neighbours are listed, so longer bonds may be left out."], "caution": "Some of these results are doubtful; see the notes after them.", "values": {"stable_charges": null, "transition_levels": null, "formation_energy_with_fermi_level_at_valence_band_top_eV": null, "formation_energy_with_fermi_level_in_mid_gap_eV": null}, "structure": {"cell": {"a": 6.806, "b": 7.849, "c": 8.288}, "sites": [["Sr", "2a", 0, 0, 0], ["Au", "4h", 0.5, 0.3105, 0], ["Sn", "2d", 0, 0.5, 0], ["Se", "8k", 0.2136, 0.3077, 0.1776]], "relaxed_in": "r²SCAN+rVV10", "starting_structure": "a calculated one, made by putting other elements into a structure from the Materials Project or the Crystallography Open Database and relaxing it with the learned potential PET-OMat"}, "ground_state": {"method": "r²SCAN+rVV10", "program": "our DFT code", "energy_above_hull_meV_per_atom": 54, "magnetic_order": "none"}, "notes_on_the_results": {"notes": ["The band edges are HSE06's, by our DFT code, 1.3 eV apart. Aligned by the mean electrostatic potential, HSE06's valence-band top lies 0.20 eV below r²SCAN+rVV10's, and its conduction-band bottom 0.21 eV above r²SCAN+rVV10's, whose gap is 0.90 eV with the supercell's settings. These values leave out spin–orbit coupling, which narrows the ground state's gap by 0.03 eV. Unless it is said below, a deep level stays put while those edges move, so its depth changes by that edge's shift.", "The defect's levels aren't settled, since at a charge of −1 the whole cell rearranged. Started from the same rearrangement, the perfect supercell gains nothing that matters in PBEsol, so the rearrangement is the defect's own, and reaches too far for this cell.", "The study goes on without counting those runs of the defect, so none of the numbers below is settled. That leaves no calculated state at a charge of −1, though one there may be stable. It may lie far lower, so any formation energy below may be far too high, and any charge beyond those that were calculated is a guess. As the Fermi level rises through the gap, the defect's charge goes from +1 to 0. (+1/0) lies 0.97 eV above the valence-band top and 0.35 eV below the conduction-band bottom. A missing state could only deepen the donor level.", "At a charge of +1, it has 6 Se at 3.01 to 3.65 Å and 1 Au at 3.11 Å, where Au had 4 Se at 2.44 to 3.18 Å and 1 Au at 2.97 Å (of which 1 Au is now 4.62 Å away), and lies 1.8 Å off the site, and one Sr atom has moved 1.0 Å away from the defect's site. At a charge of 0, with one unpaired electron and 76% of the atoms' spin on one Sn and three Se, it has 7 Se at 3.01 to 3.61 Å and 1 Au at 3.13 Å, where Au had 4 Se at 2.44 to 3.18 Å and 1 Au at 2.97 Å (of which 1 Au is now 4.65 Å away), and lies 1.8 Å off the site, and 2 Sr atoms have moved 0.7 to 0.9 Å away from the defect's site.", "Formation energy, not settled: 1.15 eV with the Fermi level in mid-gap (0.49 eV at the valence-band top and 1.46 eV at the conduction-band bottom), under the conditions of growth that favour the defect most, with chemical potentials, counted from the elements at 0 K, of −4.65 eV for Sr and 0.00 eV for Au, in equilibrium with elemental Au, solid AuSe from the Materials Project, solid SnSe₂ from the Materials Project and solid Sr₂SnSe₅ from the Materials Project. These energies put the crystal 54 meV per atom above its competing phases of other formulas, so it is taken as level with them, which narrows the chemical potentials' range or fixes them.", "At a charge of 0 the defect can capture a hole from the valence-band top, which frees 0.97 eV. Its luminescence isn't settled, since its levels aren't, so these numbers are only for information. The atoms then move, by 9.5 amu^½ Å in mass-weighted distance, and give 0.56 eV to phonons, so the emission peaks at 0.41 eV. By the forces that set off that motion, the phonons' mean energy is 13 meV, and so the Huang–Rhys factor is 42. That makes the band 0.20 eV wide at half its height in the cold, and 0.40 eV at 300 K. The two states' parabolas cross 0.07 eV up, which is the classical barrier to capture without light. Any error in HSE06's gap passes into these energies.", "At a charge of −1 at least one starting structure didn't settle, or rearranged the whole cell, and is left out.", "These further numbers aren't settled. A state at a charge of −1 isn't counted, since the whole cell rearranged. If it is counted, then by r²SCAN+rVV10's own states, at +1, 0 and −1, (+1/−1) lies 0.52 eV below the conduction-band bottom.", "The remaining notes are on the crystal's structure and ground state.", "At its size, the gap in r²SCAN+rVV10 is typically 20 to 40% too narrow, by our tests, and can be under half the real one."], "on_the_method": {"known_error": "This sort of defect wasn't checked systematically, but donors' levels deeper than 0.1 eV were 0.4 eV from measured ones on average, and anion vacancies' 0.6 eV; formation energies were 0.5 eV off for Schottky and Frenkel pairs, nearly all in halides, and a like calculation of neutral oxygen vacancies was 0.8 eV off."}}, "run_times": {"this_property": ["Our DFT code, r²SCAN single point, 2 runs (8 atoms): 11 s (45 k-points) and 18 s (192 k-points) on 4 vCPUs (AMD EPYC).", "Our DFT code, r²SCAN single point with band energies, 2 runs (8 atoms, 108 k-points): 18 s (bands at 8 k-points) and 38 s (bands at 95 k-points) on 4 vCPUs (AMD EPYC).", "Our DFT code, HSE06 single point with band energies (8 atoms, 4×4×4 k-mesh, bands at 1 k-point): 74 s on 16 vCPUs (Intel Xeon).", "Our DFT code, r²SCAN single point with band energies (8 atoms, 108 k-points, bands at 4 k-points): 7 s on 4 vCPUs (AMD EPYC).", "Our DFT code, r²SCAN DFPT Γ-point phonons, permittivity and Born charges with their ground state (8 atoms, 108 k-points, further k-points of its own for the field's response): 93 s on 16 vCPUs (Intel Xeon).", "Our DFT code, r²SCAN DFPT Γ-point phonons with their ground state (8 atoms, 384 k-points): 3.1 min on 16 vCPUs (Intel Xeon).", "pydefect, finite-size charge corrections, 16 runs: 2 to 4 s each on 4 vCPUs (AMD EPYC), summing to 36 s.", "Its runs, timed or not, include those on the perfect crystal, and any on an element, but not those behind its hull of competing phases."]}}